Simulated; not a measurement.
{"step": "cyclo[CCCH2CHCCHCH2CH]* → cyclo[CCCH2CHCCCH2CH]* + H*", "face": "Ir(111)", "about": "Part of a network of reactions for the thermal atomic layer deposition of Ir on itself. The slab was cut from the crystal at rev-vdW-DF2's lattice (a = 3.859 Å), and is 11.1 Å thick, with its lowest 67% of atoms held. In rev-vdW-DF2's tests of this slab with Cl, CO and an adatom, a finer k-mesh than the energies' moved an energy of adsorption by up to 0.02 eV (1.0%), a wider cell (where the site was the same) by 0.05 eV (2.3%), and more held layers by 0.06 eV (2.9%), where the percentages are of those energies' mean size.", "method": "Plane-wave PAW DFT in our DFT code. rev-vdW-DF2 made the structures and vibrations, from starts that learned potentials proposed, and r²SCAN+rVV10, optB88-vdW and RPBE are single points on those structures. optB88-vdW is close kin to rev-vdW-DF2, so their agreement shows little, and RPBE has no dispersion, so it binds large fragments too weakly. A star marks what is adsorbed. Each fragment is alone in its cell on a clean face, where a film that grows is crowded and rough. Energies are electronic, with no zero-point energy unless they say so. The slab is Ir96, with its lowest 64 atoms held, in a cell of 1.03 nm² by 27.5 Å, with a dipole correction. Its k-mesh is 2×2 shifted for structures and 3×3 shifted for energies, which are extrapolated from a Gaussian smearing of 0.2 eV. Each energy had a search for lower electronic states. rev-vdW-DF2's also tested for a magnet, and the other methods have spin only where it found one. Wavenumbers are with the slab held still, so by the reduced mass the stretch of a bond to one of its atoms is too low, by up to about half where that atom is much the lighter. Reactants and products are each at their lowest found, and apart, from runs that aren't among those timed here. Atoms count as bonded within 1.22 times the sum of their covalent radii plus 0.1 Å, and hollows of different stacking aren't told apart.", "search": "The learned potential PET-MAD began 18 scans and 40 guesses with the bonds half made, and refined the lowest, which it also tried at 24 other places. Another learned potential climbed from 32 copies of the lowest tops. DFT tried 1 of the lowest paths, and a lower one may exist. Moves between sites and conformers are taken to be faster than the step. One calculator jumped between all these structures, which is the likely cause of any warning on its trajectory's energy.", "known_errors": ["Against 15 barriers of small molecules on Ru, Rh, Ir and NiAl, derived from measurements (three are those of functionals that match molecular beams, one of them RPBE), the mean absolute error was 0.41 eV (46% of the mean size) in rev-vdW-DF2, 0.50 (55%) in r²SCAN+rVV10, 0.35 (39%) in optB88-vdW and 0.16 (18%) in RPBE. On average rev-vdW-DF2 put the 7 from the gas 0.56 eV (77%) too low, the 5 splittings on the surface 0.29 eV (31%) too low and the 3 recombinations 0.28 eV (22%) too high. In rev-vdW-DF2, 29 differences between them of over 0.2 eV (0.87 on average) were 58% off, and 86% had the right sign. So rev-vdW-DF2 missed our pass mark (0.2 eV and 25%, with differences under 50% off and 85% right in sign). RPBE met it. Trends between faces are barely tested. No measured case had a halogen, a precursor or a large ligand, or was on Mo or a silicide.", "A random 162 steps were searched again on PET-MAD alone, about three times as hard and from another seed. In rev-vdW-DF2 its top was over 0.1 eV lower (about 14% of a typical barrier) in 24, and that much higher in 11. Only 10 of the lower ones were converged saddles that lead to the products, and those were at most 0.5 eV lower.", "As a test of the program alone, VASP made r²SCAN+rVV10 single points on the same structures for 1099 steps of smaller fragments without spin. Its barriers differed from our DFT code's by a mean 0.004 eV (0.6% of their mean size), and by at most 0.03."], "outcome": "The top is a saddle that was converged on DFT's forces, with a negative curvature along its mode. DFT relaxations from its two sides gave the structures before and after it. Those could stop at 0.05 eV/Å, so either may be a shelf and no true minimum.", "top_above_the_reactants_eV": {"rev-vdW-DF2": 0.61, "r²SCAN+rVV10": 0.53, "optB88-vdW": 0.7, "RPBE": 0.68, "range": "0.17 eV, 27% of their mean size (0.17 eV without RPBE)"}, "reaction_energy_eV": {"rev-vdW-DF2": -0.1, "r²SCAN+rVV10": -0.22, "optB88-vdW": -0.05, "RPBE": -0.04, "range": "0.18 eV, 176% of their mean size (0.17 eV without RPBE)", "signs": "agree"}, "rates": {"about": "By transition-state theory, at kT/h over the highest in free energy of the top and the two sides, with no tunnelling, diffusion or count of equivalent paths. Where two fragments meet, a constant is per site, and is to be multiplied by both coverages. The adsorbate's atoms vibrate harmonically on a rigid slab, with imaginary modes and those under 50 cm⁻¹ raised to that, which understates the entropy of what is loosely bound.", "°C": [200, 300, 400], "forward": {"rev-vdW-DF2_zero_point_change_to_the_top_eV": -0.12, "rev-vdW-DF2_prefactor_over_the_top_at_300_°C_per_s": "8.9e+12", "log10_rate_constant_per_s": {"rev-vdW-DF2": [7.7, 8.6, 9.3], "r²SCAN+rVV10": [8.6, 9.4, 10.0], "optB88-vdW": [6.7, 7.9, 8.7], "RPBE": [6.9, 8.0, 8.8], "range": [1.9, 1.5, 1.3], "range_without_RPBE": [1.9, 1.5, 1.3]}}, "backward": {"rev-vdW-DF2_zero_point_change_to_the_top_eV": -0.02, "rev-vdW-DF2_prefactor_over_the_top_at_300_°C_per_s": "5.6e+12", "log10_rate_constant_per_s": {"rev-vdW-DF2": [5.3, 6.6, 7.5], "r²SCAN+rVV10": [4.9, 6.3, 7.3], "optB88-vdW": [5.0, 6.3, 7.3], "RPBE": [5.2, 6.5, 7.4], "range": [0.4, 0.3, 0.2], "range_without_RPBE": [0.4, 0.3, 0.2]}}}, "in_rev-vdW-DF2": {"apart": {"cyclo[CCCH2CHCCHCH2CH]*": "C to 2 Ir (×3); C to 1 Ir (×3)", "cyclo[CCCH2CHCCCH2CH]*": "C to 2 Ir (×4); C to 1 Ir (×2)", "H*": "H to 1 Ir"}, "along_the_path": {"before": {"eV_against_the_top_on_the_structures_mesh": -0.56, "parting_C9–H10_Å": 1.1, "bonded": "C to 2 Ir (×3); C to 1 Ir (×3)"}, "top": {"eV_against_the_top_on_the_structures_mesh": 0.0, "parting_C9–H10_Å": 1.41, "bonded": "C to 2 Ir (×4); C to 1 Ir (×2); H to 1 Ir"}, "after": {"eV_against_the_top_on_the_structures_mesh": -0.56, "parting_C9–H10_Å": 2.73, "bonded": "C to 2 Ir (×4); C to 1 Ir (×2); H to 2 Ir"}}, "at_the_top": {"bonds_to_the_slab_Å": {"C1–Ir(s)": [1.99, 2.25], "C2–Ir(s)": [2.04, 2.24], "C6–Ir(s)": [2.19], "C8–Ir(s)": [2.01, 2.25], "C9–Ir(s)": [2.14, 2.25], "H10–Ir(s)": [1.69], "C14–Ir(s)": [2.2]}, "own_bonds_Å": {"C1–C2": 1.42, "C2–C3": 1.52, "C3–C6": 1.53, "C6–C8": 1.49, "C8–C9": 1.44, "C9–C11": 1.52, "C1–C14": 1.48, "C11–C14": 1.53}, "bader_charge_e": -0.59, "bader_charges_e": {"C1": -0.21, "C2": -0.19, "C3": 0.05, "C6": -0.06, "C8": -0.2, "C9": -0.19, "C11": 0.06, "C14": -0.06}, "work_function_eV": {"clean": 5.75, "with_it": 4.48}, "d_band_centre_of_the_bonded_atoms_when_clean_eV": -2.13, "largest_move_of_a_slab_atom_Å": 0.18, "wavenumbers_cm-1": "668i 202 230 251 303 315 346 397 421 437 444 470 530 611 670 690 720 757 819 834 877 890 922 953 954 986 1037 1066 1113 1144 1188 1198 1258 1273 1307 1331 1406 1434 1820 2908 2926 2986 2989 2992 2995", "structure_Å": "C1 0.00 0.00 1.62; C2 -0.67 -1.25 1.72; C3 -1.65 -1.74 2.77; H4 -1.46 -2.80 3.00; H5 -1.55 -1.17 3.72; C6 -3.04 -1.58 2.16; H7 -3.87 -2.01 2.74; C8 -3.31 -0.20 1.65; C9 -2.63 1.06 1.81; H10 -3.53 2.14 1.74; C11 -1.58 1.50 2.83; H12 -1.64 0.90 3.75; H13 -1.76 2.55 3.10; C14 -0.22 1.37 2.16; H15 0.63 1.77 2.73; Ir(s) -1.67 -0.06 0.12; Ir(s) 1.18 -0.10 0.01; Ir(s) -0.26 -2.45 0.12; Ir(s) -3.08 -2.48 0.16; Ir(s) -4.48 -0.10 0.02; Ir(s) -3.06 2.30 0.13; Ir(s) -0.23 2.31 0.17"}}, "run_times": ["a search for a fragment's poses with the learned potential PET-MAD (111 atoms): 572 s on 16 vCPUs (AMD EPYC).", "a search for a step's saddles with the learned potential PET-MAD (111 atoms): 855 s on 16 vCPUs (AMD EPYC).", "rev-vdW-DF2 search for a saddle and its ends in our DFT code, with the learned potential PET-MAD choosing the steps (111 atoms): 806 s on 16 vCPUs (AMD EPYC).", "rev-vdW-DF2 relaxation of a slab in our DFT code (96 atoms): 58 s on 16 vCPUs (AMD EPYC).", "rev-vdW-DF2 single point on a slab in our DFT code, with a search for lower electronic states, 3 runs (96 to 111 atoms): 30 to 732 s each on 16 vCPUs (AMD EPYC).", "r²SCAN+rVV10 single point on a slab in our DFT code, with a search for lower electronic states, 2 runs (96 to 111 atoms): 206 to 253 s each on 16 vCPUs (AMD EPYC).", "optB88-vdW single point on a slab in our DFT code, with a search for lower electronic states, 2 runs (96 to 111 atoms): 52 to 92 s each on 16 vCPUs (AMD EPYC).", "RPBE single point on a slab in our DFT code, with a search for lower electronic states, 2 runs (96 to 111 atoms): 39 to 107 s each on 16 vCPUs (AMD EPYC).", "searches for saddles and their ends with a learned potential, and not DFT (111 atoms): 17 s on one shared H100.", "rev-vdW-DF2 force constants of an adsorbate by finite differences in our DFT code, 3 runs (111 atoms): 928 to 1,141 s each on 16 vCPUs (AMD EPYC)."]}